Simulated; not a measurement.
{"formula": "K2CuFe(CN)6", "space_group": "C2/m", "property": "Bader charges", "method": {"name": "r²SCAN, with Bader's analysis of the density", "program": "our DFT code", "known_error": "In our tests on over 100 crystals, our DFT code's and VASP's mean charges of an element differed by 0.01 e in the median, and by about 0.3 e at most, in perchlorates, where our DFT code's match a calculation with all the electrons."}, "notes": ["A Bader charge is not an oxidation state: in a salt it's usually smaller, and in an alloy it also counts how the atoms share the space.", "Our own script averages the atoms' charges, and gives any maximum of the density on a bond between two like atoms of a non-metal or metalloid to those atoms.", "The remaining notes are on the crystal's structure and ground state.", "r²SCAN can choose the wrong magnetic order, or give one to a crystal that really has none."], "caution": "The crystal's structure or ground state is in some doubt; see the notes after the results.", "structure": {"cell": {"a": 12.306, "b": 6.906, "c": 6.903, "beta": 121.57}, "sites": [["K", "4i", 0.2526, 0, 0.7827], ["Cu", "2a", 0, 0, 0], ["Fe", "2d", 0, 0.5, 0.5], ["C", "4i", 0.3248, 0, 0.4026], ["C", "8j", 0.0308, 0.3123, 0.7181], ["N", "4i", 0.2168, 0, 0.3436], ["N", "8j", 0.053, 0.2014, 0.8623]], "relaxed_in": "r²SCAN", "starting_structure": "a calculated one from the Materials Project"}, "values": {"mean_charges_e": {"K": 0.9, "Cu": 1.29, "Fe": 1.05, "C": 0.82, "N": -1.51}, "mean_basin_volumes_Å3": {"K": 22.9, "Cu": 9.4, "Fe": 7.8, "C": 10.8, "N": 20.0}}, "ground_state": {"method": "r²SCAN", "program": "our DFT code", "energy_above_hull_meV_per_atom": 158, "magnetic_order": "ferromagnetic", "kind_of_order_is_decided_in_this_method": false}, "notes_on_the_results": {"notes": ["The remaining notes are on the crystal's structure and ground state.", "The crystal's relaxation moved far from the starting structure.", "The crystal's relaxation began in space group P-1 with 16 atoms in the primitive cell, and ended within 0.03 Å of the higher symmetry of space group C2/m.", "The magnetic order is undecided, since the lowest states are too close to rank with confidence.", "The gap depends on the order: in r²SCAN and on the same k-points, another state, with opposed spins and no net moment, has a gap that is 0.07 eV wider.", "Without a U, the gap in r²SCAN of a compound with moments on an open d shell can be several times too narrow."]}, "run_times": {"this_property": ["Our DFT code, r²SCAN single point with Bader charges (16 atoms, 180 k-points, spin-polarised): 35 s on 16 vCPUs (AMD EPYC)."]}}